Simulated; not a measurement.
{"formula": "La3AuN", "space_group": "Cmcm", "property": "Bader charges", "method": {"name": "r²SCAN+rVV10, with Bader's analysis of the density", "program": "our DFT code", "known_error": "In our tests on over 100 crystals, our DFT code's and VASP's mean charges of an element differed by 0.01 e in the median, and by about 0.3 e at most, in perchlorates, where our DFT code's match a calculation with all the electrons."}, "notes": ["Sites are numbered by element in the order of the structure's list, and are given only where an element's atoms differ by 0.05 e or more.", "A Bader charge is not an oxidation state: in a salt it's usually smaller, and in an alloy it also counts how the atoms share the space.", "Our own script averages the atoms' charges, and gives any maximum of the density on a bond between two like atoms of a non-metal or metalloid to those atoms.", "Electrons between the atoms, as in an electride, count as an atom's unless the density has a maximum there.", "The values leave out spin–orbit coupling."], "caution": "The crystal's structure or ground state is in some doubt; see the notes after the results.", "values": {"mean_charges_e": {"La": 1.21, "Au": -1.82, "N": -1.82}, "charges_of_unlike_sites_e": {"La1": 1.07, "La2": 1.28}, "mean_basin_volumes_Å3": {"La": 25.1, "Au": 35.5, "N": 15.7}}, "structure": {"cell": {"a": 3.79, "b": 13.261, "c": 10.077}, "sites": [["La", "4c", 0, 0.0608, 0.25], ["La", "8f", 0, 0.377, 0.0596], ["Au", "4c", 0, 0.7495, 0.25], ["N", "4a", 0, 0, 0]], "relaxed_in": "r²SCAN+rVV10", "starting_structure": "a calculated one from the Alexandria database"}, "ground_state": {"method": "r²SCAN+rVV10", "program": "our DFT code", "energy_above_hull_meV_per_atom": 56, "magnetic_order": "ferromagnetic", "kind_of_order_is_decided_in_this_method": false}, "notes_on_the_results": {"notes": ["The remaining notes are on the crystal's structure and ground state.", "The crystal lies 56 meV per atom above another structure of this formula, one from OQMD in space group Pnma.", "The magnetic order is undecided, since the lowest states are too close to rank with confidence. DFT often gives a metal weak moments that the real one lacks, so this one's may not be real."]}, "run_times": {"this_property": ["Our DFT code, r²SCAN+rVV10 single point with Bader charges (10 atoms, 432 k-points, spin-polarised): 1.9 min on 16 vCPUs (Intel Xeon)."]}}